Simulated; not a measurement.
{"formula": "C2H8N10", "space_group": "P2_1/c", "property": "electric field gradients and quadrupole couplings", "method": {"name": "r²SCAN+rVV10", "program": "dft", "known_error": "In our tests on 74 crystals, 83 quadrupole couplings of various elements lay typically 10% from the measured ones, and within 25% four times in five, though small ones can be far off."}, "notes": ["The gradients are for atoms at rest. Vzz is the tensor's principal value of largest size. A coupling is the size of eQVzz/h, for the isotope's tabulated quadrupole moment Q (Stone, IAEA, INDC(NDS)-0833, 2021). A site's number counts its element's sites in the structure's order.", "Our tests had no ²H, and no ¹⁴N in a molecule. Where water or a CH₃, NH₃ or NH₄ group turns, a measured coupling is an average, and can be far smaller.", "The remaining notes are on the crystal's structure and ground state.", "In a crystal of molecules, the gap in r²SCAN+rVV10 was typically 35 to 45% narrower than by G₀W₀ in our tests."], "structure": {"cell": {"a": 3.486, "b": 20.474, "c": 10.051, "beta": 95.55}, "sites": [["C", "4e", 0.1761, 0.0225, 0.306], ["C", "4e", 0.316, 0.1275, 0.3988], ["H", "4e", 0.0541, 0.149, 0.2115], ["H", "4e", -0.0657, 0.567, 0.7596], ["H", "4e", 0.0706, 0.0422, 0.5746], ["H", "4e", 0.2901, 0.2136, 0.2969], ["H", "4e", 0.2775, -0.006, 0.1193], ["H", "4e", 0.4227, 0.0726, 0.1604], ["H", "4e", 0.5595, 0.1262, 0.5894], ["H", "4e", 0.5381, 0.2039, 0.5167], ["N", "4e", 0.0315, 0.5359, 0.8336], ["N", "4e", 0.2303, 0.064, 0.4079], ["N", "4e", 0.2354, 0.1647, 0.2904], ["N", "4e", 0.2636, 0.0333, 0.1805], ["N", "4e", 0.2694, 0.6447, 0.4692], ["N", "4e", 0.3607, 0.6024, 0.5661], ["N", "4e", 0.4825, 0.1552, 0.5099], ["N", "4e", 0.4546, 0.1967, 0.8644], ["N", "4e", 0.3842, 0.7028, 0.5123], ["N", "4e", 0.5321, 0.6346, 0.6689]], "relaxed_in": "r²SCAN+rVV10", "starting_structure": "a measured one from the Crystallography Open Database"}, "values": {"sites": {"C1": {"Vzz_1e21_V_per_m2": 2.9, "asymmetry": 0.27}, "C2": {"Vzz_1e21_V_per_m2": 2.88, "asymmetry": 0.21}, "H1": {"Vzz_1e21_V_per_m2": 3.2, "asymmetry": 0.18, "isotope": "2H", "quadrupole_coupling_size_MHz": 0.221, "highest_NQR_line_MHz": 0.176}, "H2": {"Vzz_1e21_V_per_m2": 3.47, "asymmetry": 0.16, "isotope": "2H", "quadrupole_coupling_size_MHz": 0.239, "highest_NQR_line_MHz": 0.189}, "H3": {"Vzz_1e21_V_per_m2": 2.73, "asymmetry": 0.23, "isotope": "2H", "quadrupole_coupling_size_MHz": 0.189, "highest_NQR_line_MHz": 0.152}, "H4": {"Vzz_1e21_V_per_m2": 3.13, "asymmetry": 0.2, "isotope": "2H", "quadrupole_coupling_size_MHz": 0.216, "highest_NQR_line_MHz": 0.173}, "H5": {"Vzz_1e21_V_per_m2": 3.21, "asymmetry": 0.2, "isotope": "2H", "quadrupole_coupling_size_MHz": 0.222, "highest_NQR_line_MHz": 0.177}, "H6": {"Vzz_1e21_V_per_m2": 3.6, "asymmetry": 0.17, "isotope": "2H", "quadrupole_coupling_size_MHz": 0.249, "highest_NQR_line_MHz": 0.197}, "H7": {"Vzz_1e21_V_per_m2": 3.6, "asymmetry": 0.17, "isotope": "2H", "quadrupole_coupling_size_MHz": 0.248, "highest_NQR_line_MHz": 0.197}, "H8": {"Vzz_1e21_V_per_m2": 3.14, "asymmetry": 0.21, "isotope": "2H", "quadrupole_coupling_size_MHz": 0.217, "highest_NQR_line_MHz": 0.174}, "N1": {"Vzz_1e21_V_per_m2": -7.13, "asymmetry": 0.44, "Vzz_axis": "at 84° to the line to its nearest atom, an H", "isotope": "14N", "quadrupole_coupling_size_MHz": 3.53, "highest_NQR_line_MHz": 3.03}, "N2": {"Vzz_1e21_V_per_m2": 7.32, "asymmetry": 0.38, "Vzz_axis": "at 27° to its shortest bond (to C)", "isotope": "14N", "quadrupole_coupling_size_MHz": 3.62, "highest_NQR_line_MHz": 3.06}, "N3": {"Vzz_1e21_V_per_m2": -7.46, "asymmetry": 0.4, "Vzz_axis": "at 84° to the line to its nearest atom, an H", "isotope": "14N", "quadrupole_coupling_size_MHz": 3.69, "highest_NQR_line_MHz": 3.13}, "N4": {"Vzz_1e21_V_per_m2": -8.11, "asymmetry": 0.3, "Vzz_axis": "at 84° to the line to its nearest atom, an H", "isotope": "14N", "quadrupole_coupling_size_MHz": 4.01, "highest_NQR_line_MHz": 3.3}, "N5": {"Vzz_1e21_V_per_m2": -8.54, "asymmetry": 0.47, "Vzz_axis": "at 54° to its shortest bond (to N)", "isotope": "14N", "quadrupole_coupling_size_MHz": 4.22, "highest_NQR_line_MHz": 3.66}, "N6": {"Vzz_1e21_V_per_m2": -8.54, "asymmetry": 0.45, "Vzz_axis": "at 54° to its shortest bond (to N)", "isotope": "14N", "quadrupole_coupling_size_MHz": 4.22, "highest_NQR_line_MHz": 3.64}, "N7": {"Vzz_1e21_V_per_m2": -7.63, "asymmetry": 0.35, "Vzz_axis": "at 90° to the line to its nearest atom, an H", "isotope": "14N", "quadrupole_coupling_size_MHz": 3.77, "highest_NQR_line_MHz": 3.16}, "N8": {"Vzz_1e21_V_per_m2": -8.74, "asymmetry": 0.41, "Vzz_axis": "at 54° to its shortest bond (to N)", "isotope": "14N", "quadrupole_coupling_size_MHz": 4.32, "highest_NQR_line_MHz": 3.68}, "N9": {"Vzz_1e21_V_per_m2": -8.73, "asymmetry": 0.42, "Vzz_axis": "at 54° to its shortest bond (to N)", "isotope": "14N", "quadrupole_coupling_size_MHz": 4.31, "highest_NQR_line_MHz": 3.69}, "N10": {"Vzz_1e21_V_per_m2": -8.75, "asymmetry": 0.44, "Vzz_axis": "at 54° to its shortest bond (to N)", "isotope": "14N", "quadrupole_coupling_size_MHz": 4.32, "highest_NQR_line_MHz": 3.71}}}, "ground_state": {"method": "r²SCAN+rVV10", "program": "dft", "energy_above_hull_meV_per_atom": 122, "magnetic_order": "none"}, "notes_on_the_results": {"notes": ["By Löwdin's projections, N10's p orbital along the axis of Vzz holds 1.48 electrons, and the two across it 1.07 each on average; N8's p orbital along the axis of Vzz holds 1.48 electrons, and the two across it 1.07 each on average; N9's p orbital along the axis of Vzz holds 1.48 electrons, and the two across it 1.07 each on average. These counts move charge from anions to cations, so they compare only between sites with like neighbours, and to about 0.03 electron. In our tests such counts followed large changes of a gradient, but not always those of about 10%."]}, "run_times": {"this_property": ["r²SCAN+rVV10 single point with electric field gradients (80 atoms, 54 k-points): 54 s on 16 vCPUs (Intel Xeon).", "r²SCAN+rVV10 single point (80 atoms, 54 k-points): 36 s on 16 vCPUs (AMD EPYC).", "Together these used 24 vCPU-minutes."]}}